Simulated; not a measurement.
{"formula": "Ag2HgSiSe2S2", "space_group": "C2", "property": "Seebeck coefficient against doping and temperature", "of": {"carriers": "holes"}, "method": {"name": "Boltzmann equation at a constant relaxation time, on HSE06's bands with spin–orbit coupling, as our own script fitted them to its levels and r²SCAN's", "program": "The DFT code and BoltzTraP2 26.3.1", "known_error": "In our tests on 16 doped crystals with gaps under 1 eV in r²SCAN, it missed 66 measured coefficients by 20 μV/K in the median, and nine in ten by under 70."}, "notes": ["BoltzTraP2 interpolated the bands from 358 k-points that symmetry leaves distinct, and misses further points near the edges by about 1 meV.", "Each mass is that of one parabolic band with as many holes and the same conductivity or Seebeck coefficient.", "The values without an axis are for grains of all orientations side by side. In so low a symmetry the axes are the conductivity's principal ones, which are found anew at each doping and temperature.", "While one sign of carrier conducts, the coefficient depends on how the relaxation time changes with energy, and not on its length. The second set of values has scattering in proportion to the density of states, which in doped crystals missed measurements by more, nearly always falling short, and sometimes had the wrong sign.", "The highest power factor is sought among the dopings of 10¹⁷ to 10²¹ per cm³ that give the coefficient the carriers' own sign, and leave the Fermi level within 0.5 eV of the gap.", "Doping only moves the Fermi level in the static crystal's bands, which is crude at 10²¹ per cm³. Phonon drag and polarons are left out, and whether the crystal can be so doped or so heated isn't calculated.", "The remaining notes are on the crystal's structure and ground state.", "r²SCAN puts Cu's and Ag's filled d levels too high, so such a compound's gap is typically 0.6 to 1.1 eV too narrow, and can close."], "caution": "Some of these results are doubtful; see the notes after them.", "structure": {"cell": {"a": 13.01, "b": 5.686, "c": 5.719, "beta": 115.34}, "sites": [["Ag", "4c", 0.2474, 0, 0.2932], ["Hg", "2a", 0, 0.567, 0], ["Si", "2b", 0, 0.0476, 0.5], ["Se", "4c", 0.1254, 0.8135, 0.8263], ["S", "4c", 0.1044, 0.2489, 0.3724]], "relaxed_in": "r²SCAN", "starting_structure": "a calculated one from the Open Quantum Materials Database"}, "values": {"net_doping_per_cm3": [1e+18, 1e+19, 1e+20, 1e+21], "seebeck_coefficient_microvolt_per_K": {"300 K": [553, 357, 177, 61], "600 K": [659, 461, 269, 115], "900 K": [718, 524, 328, 154]}, "seebeck_coefficient_with_scattering_by_density_of_states_microvolt_per_K": {"300 K": [470, 276, 118, 1], "600 K": [579, 382, 193, 37], "900 K": [531, 441, 247, 76]}, "seebeck_coefficient_by_axis_microvolt_per_K": {"best conducting": {"300 K": [551, 356, 176, 53], "600 K": [651, 453, 260, 102], "900 K": [705, 511, 315, 138]}, "second": {"300 K": [558, 362, 179, 54], "600 K": [654, 457, 263, 105], "900 K": [709, 515, 319, 142]}, "third": {"300 K": [537, 342, 176, 118], "600 K": [720, 523, 338, 184], "900 K": [790, 602, 406, 218]}}, "conductivity_over_relaxation_time_1e18_per_ohm_m_s": {"300 K": [0.03, 0.3, 2.9, 22], "600 K": [0.026, 0.26, 2.5, 20], "900 K": [0.021, 0.21, 2.1, 18]}, "conductivity_over_relaxation_time_by_axis_1e18_per_ohm_m_s": {"best conducting": {"300 K": [0.045, 0.45, 4.3, 31], "600 K": [0.037, 0.37, 3.6, 28], "900 K": [0.03, 0.3, 2.9, 23]}, "second": {"300 K": [0.038, 0.38, 3.7, 28], "600 K": [0.033, 0.33, 3.2, 25], "900 K": [0.026, 0.26, 2.6, 21]}, "third": {"300 K": [0.0067, 0.066, 0.58, 7.9], "600 K": [0.0068, 0.068, 0.68, 8.8], "900 K": [0.008, 0.08, 0.81, 9.1]}}, "undoped_seebeck_coefficient_microvolt_per_K": {"900 K": -495}, "undoped_seebeck_coefficient_with_scattering_by_density_of_states_microvolt_per_K": {"900 K": -689}, "undoped_seebeck_coefficient_by_axis_microvolt_per_K": {"best conducting": {"900 K": -444}, "second": {"900 K": -471}, "third": {"900 K": -613}}, "undoped_conductivity_over_relaxation_time_1e18_per_ohm_m_s": {"900 K": 0.003}, "undoped_conductivity_over_relaxation_time_by_axis_1e18_per_ohm_m_s": {"best conducting": {"900 K": 0.0034}, "second": {"900 K": 0.0033}, "third": {"900 K": 0.0021}}, "undoped_carriers_of_each_sign_per_cm3": {"900 K": 2e+16}, "fermi_level_below_the_valence_band_top_eV": {"300 K": [-0.1, -0.03, 0.04, 0.19], "600 K": [-0.26, -0.14, -0.01, 0.17], "900 K": [-0.45, -0.27, -0.09, 0.13]}, "conductivity_mass_in_electron_masses": {"300 K": [0.95, 0.95, 0.98, 1.3], "600 K": [1.1, 1.1, 1.1, 1.4], "900 K": [1.3, 1.3, 1.3, 1.6]}, "seebeck_mass_in_electron_masses": {"300 K": [1.6, 1.6, 1.7, 2.1], "600 K": [1.8, 1.8, 1.8, 2.1], "900 K": [2.0, 2.0, 2.0, 2.1]}, "highest_power_factor_over_relaxation_time_1e10_W_per_m_K2_s": {"300 K": 9.4, "600 K": 27, "900 K": 42}, "doping_at_that_power_factor_per_cm3": {"300 K": 2e+20, "600 K": 8e+20, "900 K": 1e+21}, "seebeck_coefficient_at_that_power_factor_microvolt_per_K": {"300 K": 140, "600 K": 124, "900 K": 156}, "gap_of_these_bands_eV": 1.25}, "ground_state": {"method": "r²SCAN", "program": "dft", "energy_above_hull_meV_per_atom": 37, "magnetic_order": "none"}, "notes_on_the_results": {"notes": ["The bands are r²SCAN's, corrected by a fit to HSE06's own levels at 50 k-points. Near the edges the fit misses a point that is left out of it by about 3 meV, on average.", "The bands have a gap of 1.25 eV, against a gap of 0.62 eV in r²SCAN with spin–orbit coupling.", "Within 0.3 eV of their top, the valence bands have maxima at a point near k = (0, 0.44, 0.5) (2 valleys, in one spin–orbit branch), at the zone-boundary point k = (0.5, 0.5, −0.5) (one valley, in one spin–orbit branch, 0.05 eV lower), at Γ (one valley, 0.13 eV lower), at Γ (one valley, 0.22 eV lower) and further off at other points. Here k is in the reciprocal axes of the conventional cell. Valleys with a barrier of under 15 meV between them count as one. Where the coupling parts the spins, a valley that is named for a point may lie beside it.", "At 900 K and light doping, the undoped crystal's own electrons and holes shrink the second set's values, which then hang on the gap.", "The undoped values hang on the gap, and the coefficient above all on the assumption that electrons and holes have the same relaxation time. At 900 K they hold only for a perfect crystal, since a real one's defects can outnumber so few carriers. At 300 and 600 K the gap is too wide for the sums to give them."]}, "run_times": {"this_property": ["r²SCAN+SOC single point with band energies, 7 runs (8 atoms, 96 k-points): from 13 s (bands at 4 k-points) to 53 s (bands at 139 k-points) on 16 vCPUs (AMD EPYC), summing to 3.2 min.", "Gaussian-process model of a hybrid's correction to the bands, 3 runs: 2 s each on 4 vCPUs (AMD EPYC), summing to 6 s.", "HSE06+SOC single point with band energies, 2 runs (8 atoms, 16 k-points, light settings): 1.9 min (bands at 19 k-points) and 2.3 min (bands at 24 k-points) on 16 vCPUs (AMD EPYC).", "BoltzTraP2, band interpolation and Boltzmann transport (8 atoms, 10 bands, 358 irreducible k-points): 20 s on 4 vCPUs (AMD EPYC).", "BoltzTraP2, band interpolation and search for valleys (8 atoms, 10 bands, 358 irreducible k-points): 18 s on 4 vCPUs (AMD EPYC).", "Together these used 2.0 vCPU-hours."]}}